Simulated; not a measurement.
{"formula": "ZrO2", "space_group": "P2_1/c", "property": "point defect", "of": {"defect": "Pt on Zr's site"}, "method": {"name": "HSE06 supercell at one k-point, with the atoms relaxed from where r²SCAN left them after a search in PBEsol, and corrected for its size, with r²SCAN's changes of energy in a larger supercell of 144 atoms", "program": "VASP 6.6.1, with our DFT code for the band gap and the permittivities, and pydefect 0.10.1 for the correction", "known_error": "Twelve levels of V to Ni in five semiconductors, none an oxide or halide, lay 0.2 eV too near the valence band on average and up to 0.75; those tests had no larger supercell, no relaxation in the hybrid and no 4d or 5d guest. This method failed a later check on impurities of many sorts, though it would have passed without the cases in Ge. It missed 11 of 52 measured levels, and we allowed at most a fifth. With each missed one put at a band edge, it was off by 17% of the gap on average, and a guess of mid-gap by 24%. That leaves out 54 more, which it hadn't settled or hadn't been run for. Of the 33 in hosts other than Ge it missed 2, and was off by 9%, against that guess's 24%."}, "notes": ["Charges from +2 to −4 were calculated, in a supercell of 72 atoms whose images lie 9.6 Å apart. There, at one mean-value k-point, away from Γ, VASP relaxed 68 defect structures with PBEsol, and then, with r²SCAN, the best at each charge that the defect held. A relaxation stops, often at its first step in the second functional, once it is predicted to gain under 4 meV more in the first or 8 meV in the second, and that gain is counted. One that runs out of steps may have up to 50 meV left. The size correction (after Kumagai and Oba) uses a static permittivity of 17 to 23 by axis.", "Each charge's spin was chosen at a k-point that splits degenerate levels, and in PBEsol unless another came close there, so a higher one may be the true one. An electron that might trap itself beside it wasn't sought. Only the nearest neighbours are listed, so longer bonds may be left out.", "Spin–orbit coupling is left out, though it is strong in the 5d shell of Pt, so any level or spin that involves that shell is less sure.", "The remaining notes are on the crystal's structure and ground state.", "The gap in r²SCAN is typically 20 to 30% too narrow, by our tests."], "caution": "Some of these results are doubtful; see the notes after them.", "values": {"host_band_gap_eV": 5.26, "stable_charges": [2, 1, 0, -2, -4], "transition_levels": [{"charges": "+2/+1", "above_valence_band_eV": 0.0, "below_conduction_band_eV": 5.25}, {"charges": "+1/0", "above_valence_band_eV": 0.87, "below_conduction_band_eV": 4.39}, {"charges": "0/-2", "above_valence_band_eV": 2.9, "below_conduction_band_eV": 2.36}, {"charges": "-2/-4", "above_valence_band_eV": 4.57, "below_conduction_band_eV": 0.69}]}, "structure": {"cell": {"a": 5.154, "b": 5.225, "c": 5.332, "beta": 99.41}, "sites": [["Zr", "4e", 0.2239, 0.0422, 0.2903], ["O", "4e", 0.0503, 0.7427, 0.5222], ["O", "4e", 0.4313, 0.1674, 0.6551]], "relaxed_in": "r²SCAN", "starting_structure": "a measured one from the Crystallography Open Database"}, "ground_state": {"method": "r²SCAN", "program": "our DFT code", "energy_above_hull_meV_per_atom": 0, "magnetic_order": "none"}, "notes_on_the_results": {"notes": ["VASP then relaxed the perfect cell and seven of the defect's structures in HSE06, on the same lattice. The perfect cell's atoms moved by up to 0.01 Å, which gained 0.03 eV, and the defect's structures were given the same moves beforehand. The valence-band top is the perfect cell's highest level, moved by r²SCAN's step from its k-point to the true top. The gap of 5.26 eV is HSE06's by our DFT code on r²SCAN's structure, plus the 0.05 eV by which relaxing widened it at the cell's k-point.", "With r²SCAN, VASP also relaxed the states that are stable or nearly so in a larger supercell, of 144 atoms whose images lie 12.5 Å apart, and corrected them likewise. That changed their energies by +0.05 eV at +2, +0.01 eV at +1, +0.03 eV at 0, +0.04 eV at −1, +0.06 eV at −2, +0.08 eV at −3 and +0.06 eV at −4. HSE06 wasn't run in that cell, and its energies at those charges are given the same changes.", "As the Fermi level rises through the gap, the defect's charge goes from +2 to +1, then 0, then −2, then −4. (+2/+1) lies 0.00 eV above the valence-band top and 5.25 eV below the conduction-band bottom. (+1/0) lies 0.87 eV above the valence-band top and 4.39 eV below the conduction-band bottom. (0/−2) lies 2.90 eV above the valence-band top and 2.36 eV below the conduction-band bottom. It takes more than one electron at once (negative U), and there the charge −1 lies 0.40 eV higher. (−2/−4) lies 4.57 eV above the valence-band top and 0.69 eV below the conduction-band bottom. It takes more than one electron at once (negative U), and there the charge −3 lies 0.48 eV higher.", "Counting from the valence-band top, the study from r²SCAN's energies, in HSE06's gap of 5.21 eV on r²SCAN's structure, has (+2/+1) at 0.39 eV; (+1/0) at 1.04 eV; (0/−2) at 2.93 eV; (−2/−4) at 4.45 eV.", "At a charge of 0, it has 6 O at 1.96 to 2.13 Å, where Zr had 7 O at 2.05 to 2.27 Å (of which 1 O is now 2.89 Å away), and lies 0.3 Å off the site. At a charge of +1, with one unpaired electron and 88% of the atoms' spin on one O and one Pt, it has 6 O at 1.94 to 2.10 Å, where Zr had 7 O at 2.05 to 2.27 Å (of which 1 O is now 2.92 Å away), and lies 0.3 Å off the site. At a charge of −2, it has 4 O at 1.97 to 2.04 Å, where Zr had 7 O at 2.05 to 2.27 Å (of which 3 O are now 3.06 to 3.14 Å away), and lies 0.9 Å off the site. At a charge of +2, it has 7 O at 1.92 to 2.09 Å, where Zr had 7 O at 2.05 to 2.27 Å. At a charge of −4, it has 2 O at 1.92 to 2.00 Å, where Zr had 7 O at 2.05 to 2.27 Å (of which 5 O are now 2.46 to 3.75 Å away), and lies 1.4 Å off the site, and one O atom has moved 0.9 Å away from the defect's site.", "The defect's own relaxation in HSE06 gained 0.06 eV at +2, 0.13 eV at +1, 0.01 eV at 0, 0.01 eV at −1, 0.01 eV at −2, 0.02 eV at −3 and 0.03 eV at −4.", "The following capture's numbers are only for information, and aren't settled, since one of its two states isn't counted as stable. At a charge of −1 the defect can capture an electron from the conduction-band bottom, which frees 2.75 eV. The atoms then move, by 15.5 amu^½ Å in mass-weighted distance, and give 2.49 eV to phonons, so the emission peaks at 0.27 eV. Of that relaxation, 0.29 eV is the correction for the cell's size, mostly for the ions' polarisation beyond it. The motion and its forces are only those within the cell. By the forces that set off that motion, the phonons' mean energy is 35 meV, and so the Huang–Rhys factor is 71. That makes the band 0.69 eV wide at half its height in the cold, and 0.90 eV at 300 K. The two states' parabolas cross 0.01 eV up, which is the classical barrier to capture without light. Any error in HSE06's gap passes into these energies. This capture is at the level (−1/−2), 2.50 eV above the valence-band top and 2.75 eV below the conduction-band bottom. That isn't among the levels above, since the state at a charge of −1 misses being stable by 0.40 eV where it comes nearest. In that state, with one unpaired electron and 69% of the atoms' spin on one Pt, it has 6 O at 1.99 to 2.29 Å, where Zr had 7 O at 2.05 to 2.27 Å (of which 1 O is now 2.89 Å away), and lies 0.3 Å off the site.", "Where Pt has a partly filled d or f shell, its levels are less sure, since its starting structures and spins come from semilocal functionals, and a hybrid too can misplace such a shell. That near the valence-band top, and at so high a charge, (+2/+1) may not lie in the gap at all, given the error of the correction for the cell's size.", "In the study in r²SCAN, the last hole at a charge of +2 is bound hardly more deeply, if at all, than one that traps itself in the perfect crystal, which gains 0.38 eV with its self-interaction avoided. So it may belong or pass to the host, and that charge may not be stable. HSE06 often makes so wide a gap too narrow, by a few tenths of an eV or, in the widest, by over 2 eV, so levels may lie further from one edge or both than is given, and one just inside the true gap may be missed.", "The functionals r²SCAN, HSE06 and DD-RSH-CAM agree that this defect can turn positive (a donor level) or negative (an acceptor level), but not on its charges: in r²SCAN and HSE06 it is stable at a charge of +2, +1, 0, −2 and −4; in DD-RSH-CAM at +1, 0, −2 and −4. A level counts here however deep it is, and needn't dope the crystal. Of the levels that can be compared, (+1/0) differs most: r²SCAN, HSE06 and DD-RSH-CAM put it 20%, 17% and 27% of the way up their gaps, and differ by 10% of the gap. These results aren't independent: each hybrid starts from r²SCAN's structures and spins and tries no other charge, and r²SCAN takes HSE06's band edges.", "Across a series of dopants on Zr's site in this crystal, r²SCAN, HSE06 and DD-RSH-CAM mostly agree on the trend of the levels that all three give as values. Among 13 dopants, 30 pairs of those levels have the same charges and lie at least 5% of the gap apart in some functional, and all three put 29 of these pairs in the same order. That leaves out any level that one of them doesn't settle, on which they may agree less. On whether a dopant can turn positive, negative, both or neither anywhere in the gap, they agree for 10 of the 10 whose stable charges all three give."]}, "run_times": {"this_property": ["Our DFT code, r²SCAN single point (12 atoms, 72 k-points): 8 s on 4 vCPUs (AMD EPYC).", "Our DFT code, HSE06 single point with band energies (12 atoms, 40 k-points, bands at 5 k-points): 29 s on 16 vCPUs (AMD EPYC).", "Our DFT code, r²SCAN single point with band energies (12 atoms, 126 k-points, bands at 4 k-points): 7 s on 4 vCPUs (AMD EPYC).", "Our DFT code, r²SCAN DFPT Γ-point phonons, permittivity and Born charges with their ground state (12 atoms, 72 k-points, further k-points of its own for the field's response): 28 s on 16 vCPUs (Intel Xeon).", "pydefect, finite-size charge corrections, 85 runs: 2 to 3 s each on 4 vCPUs, summing to 3.5 min.", "Its runs, timed or not, include those on the perfect crystal, and the semilocal search for the defect's structures."]}}